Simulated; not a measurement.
{"material": "Al0.67Sc0.33N with Y on 8.33% of the cation sites, as a (0001) film at 0% biaxial strain", "wanted": "its permittivity, stiffness and piezoelectric constants", "series": ["Wurtzites with 4 Y on cation sites, in a cell of 48 formula units, as a film at 0% strain: the host changes", "Al0.67Sc0.33N with 4 X on cation sites, in a cell of 48 formula units, as a film at 0% strain: the element X changes", "Al0.67Sc0.33N with n Y on cation sites, in a cell of 48 formula units, as a film at 0% strain: the number n changes", "Al0.67Sc0.33N with 4 Y on cation sites, in a cell of 48 formula units, as a film: the strain changes"], "method": "Plane-wave PAW DFT in our DFT code, at 0 K, in a neutral periodic cell of 48 formula units, Al28Sc16Y4N48, with a smooth cutoff centred at 570 eV (510 in HSE06). Structures were searched with the learned potential PET-MAD, and relaxed on the forces of r²SCAN+rVV10. The cations are in one fixed quasi-random arrangement. The film is a bulk cell with no surfaces, whose plane is held at this strain from the same composition's stress-free wurtzite phase (positive is tensile). Its height is free. Values in r²SCAN, PBEsol and LDA are each relaxed again in that functional, on its own lattice. Gaps are between the last filled and the first empty level on four k-points that include Γ, after a search for lower electronic states, and HSE06's are on the r²SCAN+rVV10 structures. Optical permittivities and Born charges are by perturbation theory, on k-points that our DFT code refines. The ions' harmonic response, the stiffness and the Berry phases are by finite differences on the k-point (¼, ¼, ¼).", "definitions": "Permittivities are relative and at fixed strain, stiffnesses are at fixed field, and piezoelectric constants are the proper ones. All are those of one domain, with no part from moving walls, hopping defects or a change of phase. Axis 3 is c, from a cation to the anion that it bonds along c, and the tensors are averaged about it. d33f = e33/C33 and e31f = e31 − e33·C13/C33 are a clamped film's, kt² = e33²/(e33² + ε₀·ε33·C33), and the sound speed is the longitudinal one at open circuit. Stiffnesses are the slopes of the stress in the strained state, and C13 is that of σ3. The effective polar frequency is that at which one vibration with all the Born charges' strength would give the ions' part of the permittivity. The shifts are means along axis 3, for a field or a strain along it, and linearity is tested only there. Coordinations are Hoppe's effective ones.", "known_errors": ["Mean errors of r²SCAN+rVV10 against measurements at room temperature, with marks that were set beforehand: undoped wurtzites' stiffness, 5% on 15 values (mark 10%); undoped wurtzites' piezoelectric constants, 17% on 6 values (mark 20%); undoped wurtzites' static permittivity, 8% on 5 values (mark 15%); AlScN's stiffness, 5% on 14 values (mark 10%) and 8% on 6 changes with doping (mark 50%); AlScN's piezoelectric constants e, 10% on 11 values (mark 20%) and 22% on 2 changes with doping (mark 50%); AlScN's piezoelectric constants d, 13% on 7 values (mark 30%); d33 in wurtzite alloys other than AlScN, 57% on 4 values (mark 30%), which misses; their gain in d33, 37% on 6 changes with doping (mark 50%); AlN alloys' coupling, 36% on 7 values (mark 30%) and 65% on 2 changes with doping (mark 50%), which misses; AlN alloys' sound speed, 6% on 5 values (mark 7%) and 20% on 3 changes with doping (mark 50%); AlN alloys' static permittivity, 19% on 8 values (mark 20%); wurtzites' optical permittivity, 12% on 11 values (mark 10%) and 37% on 5 changes with doping (mark 50%), which misses.", "For AlN and its alloys alone, the sizes were off by these amounts: static permittivity −35 to +15% (9 values); constants e −13 to +24% (14 values); constants d −22 to +28% (9 values); coupling −4 to +94% (7 values); stiffness −16 to +14% (19 values); optical permittivity −6 to −3% (3 values).", "Most alloys' measured values are films' or resonators', and laboratories differ by up to about half, so that error may not all be the method's. Strained films, GaN's piezoelectric constants and hosts other than AlN, GaN and ZnO weren't checked against measurements.", "Against denser k-meshes, in three alloys, the semilocal permittivities, stiffnesses and e33 moved by 0.2% at most, and the shears' e by under 2%.", "In 8 polar cells VASP, along our DFT code's patterns of shifts, differed on average by 12.6% in the ions' part of ε33, 1.2% in e33 and 0.3% in C33.", "In 12 nitride alloys, the standard deviation between two or three quasi-random arrangements was 0 to 8% in e33, 1 to 12% in d33f and 0 to 5% in ε33."], "phases": {"wurtzite": {"static_permittivity_33": {"r²SCAN+rVV10": 13.94, "r²SCAN": 13.94, "PBEsol": 15.07, "LDA": 14.87}, "static_permittivity_11": {"r²SCAN+rVV10": 10.09, "r²SCAN": 10.13, "PBEsol": 10.66, "LDA": 10.47}, "optical_permittivity_33": {"r²SCAN+rVV10": 5.4, "r²SCAN": 5.38, "PBEsol": 5.95, "LDA": 5.9}, "optical_permittivity_11": {"r²SCAN+rVV10": 5.21, "r²SCAN": 5.19, "PBEsol": 5.68, "LDA": 5.66}, "e33_C_per_m2": {"r²SCAN+rVV10": 2.6, "r²SCAN": 2.51, "PBEsol": 2.8, "LDA": 2.94}, "e31_C_per_m2": {"r²SCAN+rVV10": -0.74, "r²SCAN": -0.71, "PBEsol": -0.77, "LDA": -0.82}, "e15_C_per_m2": {"r²SCAN+rVV10": -0.28, "r²SCAN": -0.26, "PBEsol": -0.27, "LDA": -0.29}, "d33f_pm_per_V": {"r²SCAN+rVV10": 13.34, "r²SCAN": 12.73, "PBEsol": 16.28, "LDA": 16.73}, "e31f_C_per_m2": {"r²SCAN+rVV10": -2.51, "r²SCAN": -2.35, "PBEsol": -2.9, "LDA": -3.16}, "thickness_coupling_kt2_percent": {"r²SCAN+rVV10": 21.9, "r²SCAN": 20.5, "PBEsol": 25.4, "LDA": 27.2}, "C33_GPa": {"r²SCAN+rVV10": 195, "r²SCAN": 197, "PBEsol": 172, "LDA": 176}, "C11_GPa": {"r²SCAN+rVV10": 277, "r²SCAN": 277, "PBEsol": 265, "LDA": 277}, "C12_GPa": {"r²SCAN+rVV10": 149, "r²SCAN": 145, "PBEsol": 147, "LDA": 158}, "C13_GPa": {"r²SCAN+rVV10": 132, "r²SCAN": 129, "PBEsol": 131, "LDA": 140}, "C44_GPa": {"r²SCAN+rVV10": 96, "r²SCAN": 95, "PBEsol": 92, "LDA": 96}, "sound_speed_along_c_km_per_s": {"r²SCAN+rVV10": 8.33, "r²SCAN": 8.32, "PBEsol": 7.99, "LDA": 8.08}, "gap_eV": {"r²SCAN+rVV10": 3.49, "r²SCAN": 3.52, "PBEsol": 3.06, "LDA": 3.04, "HSE06": 4.33}, "lattice_constants_A": {"r²SCAN+rVV10": [3.327, 5.022], "r²SCAN": [3.329, 5.042], "PBEsol": [3.333, 4.99], "LDA": [3.31, 4.931]}, "what_explains_them_in_r²SCAN+rVV10": {"c_over_a": 1.51, "mean_u": 0.3999, "least_and_most_buckling_of_a_column_A": [0.25, 0.64], "volume_per_cation_site_A3": 24.07, "density_g_per_cm3": 3.598, "by_element": {"Al": {"coordination": 4.0, "bond_A": 1.915, "bader_charge_e": 2.49, "born_charge_11_33_e": [2.67, 2.75], "shift_against_N_pm_per_MV_per_cm": 0.28, "shift_against_N_pm_per_percent_of_strain": 1.08}, "Sc": {"coordination": 4.0, "bond_A": 2.087, "bader_charge_e": 1.88, "born_charge_11_33_e": [3.01, 3.28], "shift_against_N_pm_per_MV_per_cm": 0.49, "shift_against_N_pm_per_percent_of_strain": 2.2}, "Y": {"coordination": 4.1, "bond_A": 2.215, "bader_charge_e": 1.96, "born_charge_11_33_e": [3.2, 3.37], "shift_against_N_pm_per_MV_per_cm": 0.48, "shift_against_N_pm_per_percent_of_strain": 2.09}, "N": {"coordination": 3.7, "bond_A": 1.97, "bader_charge_e": -2.24, "born_charge_11_33_e": [-2.83, -2.97]}}, "mean_stress_in_the_plane_GPa": 0.0, "effective_polar_frequency_11_33_per_cm": [581, 462], "ions'_part_of_the_permittivity_33": {"linear": 8.54, "between fields of ±1 MV/cm": 8.52}, "with_the_ions_clamped": {"e33_C_per_m2": -0.49, "C33_GPa": 345}, "ions'_part_of_e33_C_per_m2": {"linear": 3.09, "between strains of ±0.5%": 3.1}}}}, "changes": {"from": "Al0.67Sc0.33N with Y on 8.33% of the cation sites, stress-free", "the wurtzite phase's static permittivity along c": {"r²SCAN+rVV10": 0.0, "r²SCAN": 0.0, "PBEsol": 0.0, "LDA": 0.01, "methods_agree_on_the_sign": "too close to tell"}, "the wurtzite phase's e33, in C/m²": {"r²SCAN+rVV10": 0.0, "r²SCAN": 0.01, "PBEsol": 0.01, "LDA": 0.01, "methods_agree_on_the_sign": "too close to tell"}, "the wurtzite phase's d33 with its plane clamped, in pm/V": {"r²SCAN+rVV10": 0.0, "r²SCAN": 0.01, "PBEsol": 0.0, "LDA": 0.08, "methods_agree_on_the_sign": "too close to tell"}, "the wurtzite phase's thickness coupling kt², in %": {"r²SCAN+rVV10": 0.0, "r²SCAN": 0.0, "PBEsol": 0.0, "LDA": 0.1, "methods_agree_on_the_sign": "too close to tell"}, "the wurtzite phase's C33, in GPa": {"r²SCAN+rVV10": 0, "r²SCAN": 0, "PBEsol": 0, "LDA": 0, "methods_agree_on_the_sign": "too close to tell"}}, "r²SCAN+rVV10_structure_of_the_wurtzite_phase": {"cell_A": [[9.98, 0.0, 0.0], [0.0, 11.524, 0.0], [0.0, 0.0, 10.044]], "fractional_positions": {"Al": "0.9985 0.0083 0.0030; 0.1644 0.2386 0.0100; 0.9969 0.1556 0.2525; 0.9939 0.0020 0.5022; 0.1543 0.2449 0.4994; 0.9966 0.1515 0.7526; 0.1598 0.9272 0.2543; 0.9965 0.5015 0.5104; 0.9949 0.6741 0.7551; 0.1607 0.9224 0.7527; 0.3356 0.1685 0.2641; 0.5083 0.4078 0.2670; 0.5113 0.2453 0.5010; 0.3371 0.4940 0.0214; 0.4991 0.7592 0.0010; 0.5090 0.9239 0.2579; 0.5110 0.7570 0.5045; 0.5001 0.9155 0.7462; 0.8367 0.2378 0.0051; 0.6665 0.1610 0.2565; 0.6715 0.9978 0.5051; 0.8337 0.2334 0.5024; 0.6726 0.1548 0.7481; 0.8290 0.9271 0.2569; 0.6712 0.5073 0.5078; 0.8318 0.7548 0.5141; 0.6677 0.6831 0.7475; 0.8370 0.9241 0.7467", "Sc": "0.1646 0.4015 0.2417; 0.9991 0.4921 0.9992; 0.1675 0.7582 0.9817; 0.1634 0.7563 0.5113; 0.3271 0.0013 0.0093; 0.4963 0.2495 0.9965; 0.3347 0.9969 0.4798; 0.3318 0.1561 0.7326; 0.5009 0.4158 0.7275; 0.3401 0.6793 0.2355; 0.3355 0.5024 0.4751; 0.3463 0.6709 0.7514; 0.6654 0.0008 0.9928; 0.8271 0.4029 0.2590; 0.8299 0.7676 0.9857; 0.6629 0.6758 0.2541", "Y": "0.1747 0.4100 0.7529; 0.9957 0.6765 0.2464; 0.8322 0.4022 0.7325; 0.6591 0.5054 0.9894", "N": "0.9953 0.9993 0.1945; 0.1655 0.2231 0.1995; 0.9954 0.1615 0.4404; 0.1486 0.4090 0.4580; 0.0004 0.9953 0.6904; 0.1475 0.2291 0.6850; 0.0016 0.1671 0.9457; 0.1799 0.4046 0.9869; 0.9927 0.4905 0.2023; 0.1747 0.7757 0.1901; 0.9869 0.6641 0.4685; 0.1468 0.9242 0.4406; 0.0031 0.5189 0.7023; 0.1588 0.7580 0.7244; 0.9945 0.6660 0.9489; 0.1524 0.9337 0.9398; 0.3374 0.0047 0.2285; 0.5018 0.2470 0.2118; 0.3338 0.1825 0.4556; 0.5207 0.4091 0.4596; 0.3311 0.9804 0.6909; 0.5182 0.2364 0.6899; 0.3208 0.1682 0.9419; 0.4746 0.4160 0.9347; 0.3490 0.4909 0.2186; 0.5043 0.7739 0.1873; 0.3468 0.6852 0.4491; 0.5211 0.9131 0.4447; 0.3396 0.5095 0.6766; 0.5146 0.7618 0.6900; 0.3467 0.6562 0.9704; 0.4894 0.9113 0.9347; 0.6656 0.0049 0.2031; 0.8323 0.2279 0.1961; 0.6691 0.1600 0.4459; 0.8321 0.4102 0.4776; 0.6656 0.9948 0.6982; 0.8357 0.2127 0.6863; 0.6758 0.1712 0.9369; 0.8364 0.3940 0.9567; 0.6565 0.4962 0.2129; 0.8191 0.7757 0.1918; 0.6724 0.6706 0.4617; 0.8335 0.9182 0.4507; 0.6629 0.5237 0.7017; 0.8348 0.7601 0.7064; 0.6536 0.6906 0.9360; 0.8462 0.9378 0.9326"}}, "run_times": ["one phase's search with PET-MAD, and its r²SCAN+rVV10 relaxations in our DFT code, 2 runs (96 atoms): 153 to 218 s each on 8 vCPUs (AMD EPYC).", "one phase's r²SCAN+rVV10 relaxations in our DFT code as a clamped film, with starts and steps from PET-MAD (96 atoms): 211 s on 8 vCPUs (Intel Xeon).", "r²SCAN+rVV10 relaxations and responses to fields and strains, for 1 phase, in our DFT code (96 atoms): 587 s on 16 vCPUs (AMD EPYC).", "the phases relaxed again in r²SCAN, in our DFT code, with steps from PET-MAD (96 atoms): 100 s on 8 vCPUs (AMD EPYC).", "r²SCAN relaxations and responses to fields and strains, for 1 phase, in our DFT code (96 atoms): 639 s on 16 vCPUs (Intel Xeon).", "the phases relaxed again in PBEsol, in our DFT code, with steps from PET-MAD (96 atoms): 73 s on 8 vCPUs (AMD EPYC).", "PBEsol relaxations and responses to fields and strains, for 1 phase, in our DFT code (96 atoms): 478 s on 16 vCPUs (Intel Xeon 6975P-C).", "the phases relaxed again in LDA, in our DFT code, with steps from PET-MAD (96 atoms): 84 s on 8 vCPUs (AMD EPYC).", "LDA relaxations and responses to fields and strains, for 1 phase, in our DFT code (96 atoms): 236 s on 16 vCPUs (AMD EPYC).", "HSE06 single points in our DFT code, with a search for lower electronic states (96 atoms): 131 s on 16 vCPUs (AMD EPYC)."]}